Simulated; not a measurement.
{"formula": "Ni12Sn3Ge", "space_group": "P4/mmm", "property": "relaxed structure and formation energy", "method": {"name": "r²SCAN", "program": "dft", "known_error": "On magnetic metals in our tests, it missed measured formation enthalpies by 0.08 eV per atom and volumes by 2% on average. Its competing phases and elements may have used any of our builds. Put on one zero, their energies agreed within 0.13 meV per atom in nine of ten, but about one magnetic run in fifty ended in another state."}, "notes": ["A learned potential took the relaxation's first steps, and DFT finished it. No distortion of lower symmetry was looked for, except any that an order of spins or orbitals brings, so the crystal may be unstable against one.", "The values with spin–orbit coupling rest on a further run, with no atom moved and the spins started along c. All the others leave it out.", "The hull is built from a list of measured and predicted phases of these elements, in the same method. Most of those were relaxed by a learned potential and then loosely by DFT, which in a few left the potential's cell as it was.", "In our tests the cohesive energies of 22 transition metals missed by 0.4 eV per atom on average, and a compound carries its elements' errors in proportion.", "The states at the Fermi level are averaged over about 0.1 eV.", "A label such as Ni1 counts that element's sites, in the structure's order.", "The formation energy is relative to ferromagnetic fcc Ni, grey Sn and diamond Ge.", "Our list of phases has no other structure of this formula, so none was compared.", "r²SCAN puts grey tin, the reference for Sn, about 0.1 eV per atom too far below white tin, the metal (against the real difference in Mehl et al., arXiv:2010.07168). So a metal's formation energy can be about 0.1 eV too high for each Sn atom, as our fit to measured intermetallics also finds, with a wide scatter. That changes its energy above the hull only where elemental Sn is a competing phase."], "caution": "Some of these results are doubtful; see the notes after them.", "values": {"formation_energy_eV_per_atom": -0.153, "energy_above_hull_meV_per_atom": 9, "cohesive_energy_eV_per_atom": 4.5, "band_gap_eV": 0.0, "states_at_fermi_level_per_eV_per_atom": 0.43, "unenhanced_sommerfeld_coefficient_mJ_per_K2_per_mol_of_atoms": 1.01, "density_g_per_cm3": 9.67, "volume_Å3_per_atom": 12.17, "magnetic_order": "ferromagnetic", "kind_of_order_is_decided_in_this_method": false, "net_moment_μB_per_formula_unit": 0.54, "formation_energy_with_spin_orbit_eV_per_atom": -0.153, "band_gap_with_spin_orbit_eV": 0.0, "states_at_fermi_level_with_spin_orbit_per_eV_per_atom": 0.45, "dimensions_of_bonding": 3, "is_polar": false, "nearest_neighbours_Å": {"Ni–Ge": 2.48, "Ni–Ni": 2.48, "Ni–Sn": 2.59}, "neighbours": {"Ni1, Ni3 and Ni4": "4 Sn at 2.59 to 2.61 Å and 8 Ni at 2.59 to 2.62 Å [cuboctahedron]", "Ni2": "8 Ni at 2.48 Å and 4 Ge at 2.59 Å [cuboctahedron]", "Ni5": "8 Ni (2 at 2.48, 4 at 2.59 and 2 at 2.62 Å), 2 Ge at 2.48 Å and 2 Sn at 2.63 Å [cuboctahedron]", "Sn1 and Sn2": "12 Ni at 2.59 to 2.63 Å [cuboctahedron]", "Ge": "12 Ni (8 at 2.48 and 4 at 2.59 Å) [cuboctahedron]"}, "shortest_distances_of_other_pairs_Å": {"Sn–Ge": 3.56, "Sn–Sn": 3.66, "Ge–Ge": 3.66}, "lowest_mixture_of_other_formulas": [{"formula": "Ni3Sn2", "space_group": "Pnma", "share_of_atoms": 0.469, "formation_energy_eV_per_atom": -0.215, "structure_is_from": "the Materials Project"}, {"formula": "Ni", "share_of_atoms": 0.281}, {"formula": "Ni3Ge", "space_group": "Pm-3m", "share_of_atoms": 0.25, "formation_energy_eV_per_atom": -0.244, "structure_is_from": "the Materials Project"}], "energy_above_that_mixture_meV_per_atom": 9}, "structure": {"cell": {"a": 3.658, "c": 14.547}, "sites": [["Ni", "1a", 0, 0, 0], ["Ni", "1b", 0, 0, 0.5], ["Ni", "2g", 0, 0, 0.2561], ["Ni", "4i", 0, 0.5, 0.1279], ["Ni", "4i", 0, 0.5, 0.3849], ["Sn", "1c", 0.5, 0.5, 0], ["Sn", "2h", 0.5, 0.5, 0.2554], ["Ge", "1d", 0.5, 0.5, 0.5]], "relaxed_in": "r²SCAN", "before_relaxation": {"source": "a calculated one from the Alexandria database", "space_group": "P4/mmm", "cell": {"a": 3.694, "c": 14.708}, "sites": [["Ni", "1a", 0, 0, 0], ["Ni", "1b", 0, 0, 0.5], ["Ni", "2g", 0, 0, 0.2558], ["Ni", "4i", 0, 0.5, 0.1277], ["Ni", "4i", 0, 0.5, 0.3844], ["Sn", "1c", 0.5, 0.5, 0], ["Sn", "2h", 0.5, 0.5, 0.2553], ["Ge", "1d", 0.5, 0.5, 0.5]]}}, "notes_on_the_results": {"notes": ["The relaxed crystal is itself among the listed phases, one from Alexandria.", "The magnetic order is undecided, since the lowest states are too close to rank with confidence. DFT often gives a metal weak moments that the real one lacks, so this one's may not be real."]}, "run_times": {"relaxation_and_ground_state": ["The learned potential PET-OMat, first guess at the structure, which DFT may not use (16 atoms): 9 s on 4 vCPUs (AMD EPYC).", "r²SCAN single point, 5 runs (16 atoms): from 18 s (196 k-points, light settings) to 54 s (200 k-points, spin-polarised, light settings) on 4 vCPUs (Intel Xeon), summing to 3.3 min.", "r²SCAN single point, 12 runs (spin-polarised): from 9 s (16 atoms, 432 k-points, light settings) to 6.8 min (32 atoms, 648 k-points) on 16 vCPUs, summing to 17 min.", "r²SCAN relaxation (16 atoms, 196 k-points, spin-polarised, 5 steps): 13 s on 16 vCPUs (AMD EPYC).", "r²SCAN single point with band energies (16 atoms, 1,296 k-points, bands at 130 k-points, spin-polarised): 3.2 min on 16 vCPUs (Intel Xeon).", "r²SCAN single point with density of states (16 atoms, 98 k-points, 784-point k-mesh for the density of states, spin-polarised): 12 s on 16 vCPUs (AMD EPYC).", "r²SCAN+SOC single point with density of states (16 atoms, 98 k-points, 784-point k-mesh for the density of states): 67 s on 16 vCPUs (AMD EPYC).", "Together these used 6.0 vCPU-hours."]}}